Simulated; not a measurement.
{"material": "amorphous Mg₀.₈Ta₀.₂O₁.₃ on Si", "family": "amorphous insulators on silicon, germanium and other cubic channels", "design": {"channel": "Si", "host": "Mg", "guest": "Ta", "share": 0.2, "nitrogen": 0}, "what": "one cell of amorphous Mg₀.₈Ta₀.₂O₁.₃", "formula": "Mg40Ta10O65", "method": "Quenched from the melt with the learned potential PET-MAD, which also gave the vibrations, and relaxed with its cell in r²SCAN (our DFT code). The gap with vibrations is from one snapshot, so its difference from the gap at rest is noisy. A gap is at Γ. It passes over one filled level for every 20 anions, and up to as many empty ones that are spread over fewer than ten atoms. The optical permittivity is from r²SCAN in VASP.", "check_against_measurements": {"summary": "This method failed its check, against internal photoemission from one group on 12 channels and photoemission from seven groups on silicon. Between channels, a change in the insulator's conduction edge over the channel's valence edge was 0.68 eV off (root mean square), where 0.5 was allowed and predicting no change gives 0.70. A change of insulator was 0.69 eV off for electrons, against 0.64, and 0.87 for holes, against 0.92. Without silica, both were about twice as far off as predicting no change. Against internal photoemission, the conduction edges of insulators other than silica lay 0.5 eV too low on silicon, on average, and 0.5 eV too high on germanium. Barriers for holes were 0.7 eV too high on average, and Al₂O₃'s and HfO₂'s on silicon 0.9 to 2.3 eV too high. Nine of the alloy channels weren't compared, SiGe among them. The channel's gap, which the barrier for electrons subtracts, is unchecked, as are the density, the permittivity and the bonds.", "properties": {}}, "caveats": ["By our own rule, a cell is partly crystallised if its cations' strongest Bragg peak is over half a perfect crystal's. Glassy ones have 0.15 to 0.4 of it, and some lie between.", "The hybrid's gaps of these glasses can miss those of real films by about 2 eV either way. Silica's is 9.9 eV against a measured 8.9 (Afanas'ev and Stesmans, 2000)."], "quench_ps": 14.1, "partly_crystallised": false, "density_g_cm3": 4.494, "optical_permittivity_zz": 3.12, "gap_ev": {"r2scan": 3.941, "hse06": 4.94, "dielectric_dependent_pbe0": 6.336, "dielectric_dependent_pbe0_with_vibrations": 6.2}, "cations": {"Mg": {"anions_around": 4.65, "median_bond_angstrom": 2.022}, "Ta": {"anions_around": 5.4, "median_bond_angstrom": 1.932}}, "largest_force_left_ev_angstrom": 0.031, "structure_from_learned_potential": {"lattice_angstrom": [[11.211, 0.0, 0.0], [0.0, 11.211, 0.0], [0.0, 0.0, 11.211]], "sites_fractional": [["O", 0.4055, 0.9078, 0.8375], ["Mg", 0.0829, 0.053, 0.9686], ["O", 0.3666, 0.2045, 0.7753], ["O", 0.8631, 0.9165, 0.1571], ["Mg", 0.6315, 0.3509, 0.2682], ["O", 0.5954, 0.7854, 0.4367], ["Mg", 0.9979, 0.5418, 0.7962], ["Ta", 0.538, 0.5198, 0.9283], ["Mg", 0.109, 0.296, 0.9809], ["Ta", 0.2423, 0.3128, 0.7299], ["O", 0.4679, 0.3564, 0.4726], ["Mg", 0.86, 0.2592, 0.1309], ["O", 0.1475, 0.796, 0.7604], ["Mg", 0.0546, 0.0968, 0.6963], ["O", 0.9139, 0.7107, 0.838], ["Ta", 0.4148, 0.215, 0.3654], ["Mg", 0.6304, 0.212, 0.9532], ["Mg", 0.5918, 0.4012, 0.5936], ["O", 0.8795, 0.2249, 0.6221], ["Mg", 0.2454, 0.1336, 0.1776], ["O", 0.2461, 0.2383, 0.336], ["O", 0.2905, 0.4371, 0.6359], ["Ta", 0.5585, 0.8116, 0.2655], ["O", 0.7222, 0.1544, 0.0937], ["O", 0.8698, 0.6425, 0.1144], ["Mg", 0.5634, 0.0806, 0.1534], ["O", 0.2745, 0.5205, 0.1257], ["O", 0.6252, 0.9637, 0.2721], ["Mg", 0.8652, 0.7616, 0.2481], ["O", 0.2094, 0.7577, 0.2239], ["O", 0.7637, 0.1773, 0.8418], ["Mg", 0.2377, 0.5469, 0.9578], ["O", 0.133, 0.2514, 0.6247], ["O", 0.0979, 0.6611, 0.4314], ["O", 0.4367, 0.8436, 0.1539], ["O", 0.0517, 0.057, 0.5201], ["O", 0.1421, 0.9987, 0.2499], ["Mg", 0.1392, 0.8278, 0.3642], ["Mg", 0.2248, 0.039, 0.5154], ["O", 0.0707, 0.5952, 0.9462], ["Ta", 0.4386, 0.5043, 0.3785], ["Mg", 0.7318, 0.5681, 0.2069], ["Mg", 0.9381, 0.6517, 0.5033], ["O", 0.7504, 0.0148, 0.5253], ["Mg", 0.2016, 0.3821, 0.2358], ["Mg", 0.9032, 0.2861, 0.851], ["Mg", 0.9997, 0.2171, 0.4811], ["O", 0.6148, 0.0165, 0.7181], ["O", 0.235, 0.86, 0.5079], ["O", 0.242, 0.034, 0.0261], ["O", 0.9895, 0.3893, 0.4613], ["Mg", 0.4064, 0.7519, 0.4924], ["O", 0.6833, 0.6076, 0.9096], ["O", 0.3843, 0.5607, 0.8685], ["Mg", 0.5787, 0.9421, 0.8729], ["Mg", 0.9206, 0.9467, 0.5159], ["O", 0.4095, 0.1094, 0.2301], ["O", 0.2662, 0.4914, 0.3756], ["O", 0.6074, 0.5178, 0.3246], ["O", 0.053, 0.4751, 0.2238], ["Mg", 0.717, 0.0827, 0.3669], ["Mg", 0.2619, 0.8887, 0.1235], ["O", 0.0065, 0.9014, 0.955], ["Mg", 0.7705, 0.7287, 0.0019], ["Mg", 0.3595, 0.6743, 0.1478], ["O", 0.7915, 0.3973, 0.2184], ["O", 0.9745, 0.1125, 0.0966], ["O", 0.5957, 0.1984, 0.3354], ["O", 0.5352, 0.3579, 0.9849], ["Ta", 0.9724, 0.0138, 0.243], ["O", 0.8922, 0.1324, 0.3332], ["Ta", 0.7478, 0.1285, 0.6758], ["O", 0.4889, 0.5773, 0.5268], ["Mg", 0.6219, 0.8928, 0.5784], ["Mg", 0.9714, 0.5115, 0.0748], ["O", 0.3846, 0.1216, 0.5031], ["Ta", 0.0919, 0.766, 0.9134], ["Ta", 0.8388, 0.8339, 0.7511], ["O", 0.8866, 0.9976, 0.7213], ["O", 0.2257, 0.015, 0.6986], ["Mg", 0.7286, 0.5501, 0.746], ["O", 0.702, 0.7699, 0.6853], ["Mg", 0.1408, 0.478, 0.5093], ["Mg", 0.6724, 0.6181, 0.46], ["O", 0.5259, 0.075, 0.9758], ["Mg", 0.8185, 0.0162, 0.0181], ["O", 0.8316, 0.6266, 0.3654], ["Mg", 0.142, 0.7157, 0.5977], ["O", 0.7419, 0.5032, 0.5726], ["O", 0.9613, 0.875, 0.3558], ["O", 0.9476, 0.3515, 0.0087], ["O", 0.6233, 0.2307, 0.629], ["Mg", 0.4086, 0.5589, 0.6907], ["O", 0.6787, 0.7382, 0.1806], ["O", 0.3213, 0.7035, 0.6488], ["Mg", 0.8881, 0.408, 0.6044], ["O", 0.4274, 0.6777, 0.3218], ["O", 0.0584, 0.1798, 0.8535], ["O", 0.0405, 0.5643, 0.6324], ["O", 0.5634, 0.4799, 0.7491], ["Mg", 0.4767, 0.1228, 0.6525], ["O", 0.503, 0.5801, 0.0787], ["O", 0.4476, 0.9008, 0.5979], ["Mg", 0.9158, 0.4637, 0.326], ["O", 0.4459, 0.3675, 0.2531], ["O", 0.1767, 0.4019, 0.8574], ["Mg", 0.3636, 0.0723, 0.9104], ["O", 0.9291, 0.7956, 0.6063], ["O", 0.2354, 0.7597, 0.9919], ["O", 0.7468, 0.8841, 0.91], ["Mg", 0.389, 0.3846, 0.0919], ["O", 0.2393, 0.2846, 0.0905], ["Ta", 0.3173, 0.8727, 0.7005], ["Mg", 0.1605, 0.6036, 0.2746], ["O", 0.8659, 0.4376, 0.7754]]}, "structure_after_r2scan": {"lattice_angstrom": [[10.939, 0.077, 0.003], [0.077, 11.297, -0.022], [0.003, -0.022, 11.426]], "sites_fractional": [["O", 0.4061, 0.9029, 0.8392], ["Mg", 0.0848, 0.0578, 0.9638], ["O", 0.3594, 0.2034, 0.7773], ["O", 0.8692, 0.909, 0.1542], ["Mg", 0.6353, 0.3484, 0.2739], ["O", 0.5895, 0.7882, 0.4466], ["Mg", 0.0154, 0.5307, 0.7987], ["Ta", 0.5423, 0.5169, 0.9255], ["Mg", 0.1128, 0.3021, 0.9825], ["Ta", 0.2319, 0.3125, 0.7363], ["O", 0.4579, 0.357, 0.4746], ["Mg", 0.8588, 0.2544, 0.1283], ["O", 0.1454, 0.7914, 0.7644], ["Mg", 0.0547, 0.1013, 0.6902], ["O", 0.9136, 0.7138, 0.8365], ["Ta", 0.4158, 0.2148, 0.3677], ["Mg", 0.6308, 0.2069, 0.9509], ["Mg", 0.5892, 0.4082, 0.5904], ["O", 0.8791, 0.2271, 0.6134], ["Mg", 0.2493, 0.1329, 0.1759], ["O", 0.2427, 0.2375, 0.3336], ["O", 0.2905, 0.4328, 0.6462], ["Ta", 0.5528, 0.8215, 0.2813], ["O", 0.7222, 0.1473, 0.0898], ["O", 0.8516, 0.6398, 0.1087], ["Mg", 0.5645, 0.0682, 0.1427], ["O", 0.2858, 0.5209, 0.1274], ["O", 0.6257, 0.9699, 0.2782], ["Mg", 0.8562, 0.7555, 0.2465], ["O", 0.2018, 0.7533, 0.223], ["O", 0.7647, 0.1827, 0.8352], ["Mg", 0.2376, 0.5557, 0.9683], ["O", 0.1258, 0.2585, 0.6247], ["O", 0.0985, 0.6568, 0.4352], ["O", 0.4314, 0.8452, 0.1648], ["O", 0.0552, 0.0602, 0.517], ["O", 0.1472, 0.9954, 0.2467], ["Mg", 0.1373, 0.8195, 0.3669], ["Mg", 0.2298, 0.0277, 0.5166], ["O", 0.0644, 0.5991, 0.9528], ["Ta", 0.4373, 0.5022, 0.3807], ["Mg", 0.6978, 0.5664, 0.1804], ["Mg", 0.9348, 0.6465, 0.5076], ["O", 0.7518, 0.0186, 0.5267], ["Mg", 0.2009, 0.3807, 0.2359], ["Mg", 0.9046, 0.288, 0.8526], ["Mg", 0.0034, 0.219, 0.4732], ["O", 0.6092, 0.0269, 0.7145], ["O", 0.2324, 0.8527, 0.508], ["O", 0.2436, 0.0327, 0.0276], ["O", 0.9876, 0.3914, 0.4543], ["Mg", 0.4062, 0.7466, 0.5008], ["O", 0.6864, 0.6063, 0.8989], ["O", 0.3867, 0.5685, 0.8766], ["Mg", 0.5823, 0.9432, 0.863], ["Mg", 0.9249, 0.9473, 0.514], ["O", 0.4185, 0.1161, 0.2297], ["O", 0.2618, 0.4873, 0.3726], ["O", 0.609, 0.5131, 0.3291], ["O", 0.0494, 0.4765, 0.2186], ["Mg", 0.7196, 0.0855, 0.3709], ["Mg", 0.2545, 0.8863, 0.1257], ["O", 0.0024, 0.9088, 0.946], ["Mg", 0.785, 0.7241, 0.9772], ["Mg", 0.3655, 0.6744, 0.1561], ["O", 0.788, 0.3982, 0.2077], ["O", 0.9767, 0.1083, 0.095], ["O", 0.6004, 0.2064, 0.3544], ["O", 0.5349, 0.3555, 0.9785], ["Ta", 0.9741, 0.0095, 0.2409], ["O", 0.8937, 0.1321, 0.3271], ["Ta", 0.747, 0.1356, 0.6721], ["O", 0.4882, 0.5724, 0.5295], ["Mg", 0.6198, 0.9024, 0.579], ["Mg", 0.9584, 0.5079, 0.0754], ["O", 0.3863, 0.1184, 0.5011], ["Ta", 0.0868, 0.7671, 0.9143], ["Ta", 0.8455, 0.8417, 0.7469], ["O", 0.8921, 0.0035, 0.7186], ["O", 0.2217, 0.0102, 0.6977], ["Mg", 0.7349, 0.5436, 0.7442], ["O", 0.7028, 0.7874, 0.686], ["Mg", 0.1408, 0.4777, 0.5072], ["Mg", 0.6744, 0.6188, 0.455], ["O", 0.5269, 0.07, 0.9705], ["Mg", 0.8264, 0.0073, 0.0181], ["O", 0.8348, 0.6294, 0.3689], ["Mg", 0.1368, 0.7163, 0.5994], ["O", 0.747, 0.5098, 0.5737], ["O", 0.9589, 0.8775, 0.3555], ["O", 0.9448, 0.3481, 0.0083], ["O", 0.6208, 0.24, 0.6285], ["Mg", 0.4059, 0.5565, 0.6964], ["O", 0.6723, 0.7405, 0.2072], ["O", 0.3206, 0.7007, 0.6535], ["Mg", 0.8968, 0.4088, 0.6039], ["O", 0.425, 0.6753, 0.3284], ["O", 0.072, 0.188, 0.8493], ["O", 0.0406, 0.5593, 0.6336], ["O", 0.5645, 0.477, 0.7504], ["Mg", 0.4729, 0.136, 0.6518], ["O", 0.5319, 0.5725, 0.083], ["O", 0.4433, 0.8985, 0.6021], ["Mg", 0.9073, 0.4687, 0.3212], ["O", 0.4483, 0.3662, 0.256], ["O", 0.169, 0.4131, 0.8593], ["Mg", 0.3622, 0.0678, 0.9087], ["O", 0.9383, 0.7962, 0.6058], ["O", 0.2331, 0.7598, 0.9939], ["O", 0.7499, 0.8861, 0.9058], ["Mg", 0.3951, 0.38, 0.0953], ["O", 0.2421, 0.2848, 0.092], ["Ta", 0.3161, 0.8685, 0.7058], ["Mg", 0.1561, 0.6012, 0.2764], ["O", 0.8749, 0.435, 0.7738]]}, "run_times": ["r²SCAN and HSE06 on the channel's crystal in our DFT code (8 atoms): 26 s on 16 vCPUs (Intel Xeon).", "melt, quench and vibrations of the glass with PET-MAD, 6 runs (115 atoms): 1,229 to 3,295 s each on 4 vCPUs (AMD EPYC, Intel Xeon).", "r²SCAN relaxation of the glass in our DFT code, 6 runs (115 atoms): 214 to 335 s each on 16 vCPUs (AMD EPYC, Intel Xeon).", "levels of the glass in our DFT code, once with HSE06 and twice with dielectric-dependent PBE0, 6 runs (115 atoms): 270 to 458 s each on 16 vCPUs (AMD EPYC, Intel Xeon).", "melt and quench of the insulator on the channel with PET-MAD, 10 runs (242 atoms): 735 to 1,507 s each on 16 vCPUs (AMD EPYC, Intel Xeon).", "r²SCAN relaxation of the stack in our DFT code, 10 runs (242 atoms): 134 to 417 s each on 16 vCPUs (AMD EPYC, Intel Xeon)."]}